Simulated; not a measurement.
{"formula": "Sc8Mg", "space_group": "Fmmm", "property": "magnetic moments under pressure", "method": {"name": "r²SCAN, from cells of slightly less and more volume with the shape and atoms relaxed, at 0 K", "program": "dft", "known_error": "In our tests of r²SCAN on three strongly magnetic metals, the net moment's fall with pressure was within 12% of the measured one in two of them, but three times too small in YFe₂, and in 29 crystals whose d ln m/d ln V was 1 or more, another meta-GGA found no magnetic order in half, and typically differed by a factor of two in the rest."}, "notes": ["The remaining notes are on the crystal's structure and ground state.", "r²SCAN can give a metal moments that are too large, or that the real one lacks, and can choose the wrong order."], "caution": "The crystal's structure or ground state is in some doubt; see the notes after the results.", "values": {"log_moment_slope_with_log_volume": 0.08, "hydrostatic_bulk_modulus_GPa": 53.5}, "structure": {"cell": {"a": 4.748, "b": 13.173, "c": 14.29}, "sites": [["Sc", "8h", 0, 0.3316, 0], ["Sc", "8i", 0, 0, 0.3299], ["Sc", "16m", 0, 0.1689, 0.1665], ["Mg", "4a", 0, 0, 0]], "relaxed_in": "r²SCAN", "starting_structure": "a calculated one from the Alexandria database"}, "ground_state": {"method": "r²SCAN", "program": "dft", "energy_above_hull_meV_per_atom": 63, "magnetic_order": "ferrimagnetic"}, "notes_on_the_results": {"notes": ["With 2% less and more volume (steps of 0.02 in ln V), and the shape and atoms relaxed, in the same magnetic order, the pressure changes by +1.11 and −1.04 GPa, which is a bulk modulus of 53.5 GPa. Each 1% of volume changes a by 0.32%, b by 0.37% and c by 0.31%.", "The integral of the spin density's size, which is 0.58 μB per atom, changes by −0.18% when squeezed and by +0.14% when stretched, so d ln m/d ln V is 0.08. The net moment changes by 0.000 and +0.002 μB per formula unit.", "The remaining notes are on the crystal's structure and ground state.", "The crystal's relaxation began in space group I4/mmm with 9 atoms in the primitive cell, and didn't keep that symmetry.", "Against the structure on which the magnetic orders were first compared, the lowest one's relaxation strains the crystal by up to 5.8%."]}, "run_times": {"this_property": ["r²SCAN relaxation in a fixed cell, 6 runs (9 atoms, 375 k-points, spin-polarised): from 21 s (1 step) to 61 s (3 steps) on 16 vCPUs (AMD EPYC), summing to 3.7 min."]}}